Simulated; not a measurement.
{"material": "amorphous Al₀.₆Y₀.₄O₁.₅ on GaAs", "family": "amorphous insulators on silicon, germanium and other cubic channels", "design": {"channel": "GaAs", "host": "Al", "guest": "Y", "share": 0.4, "nitrogen": 0}, "what": "one periodic stack of amorphous Al₀.₆Y₀.₄O₁.₅ and GaAs(001), with two interfaces", "formula": "Al35Ga48Y23As40O99", "method": "A stack is periodic, with two abrupt interfaces on GaAs(001), and has no native oxide, interlayer, hydrogen or fixed charge. Both of the channel's faces end in Ga. The insulator has just enough extra anions to take the electrons of the faces' cut bonds. The insulator was melted and quenched between the faces by the learned potential PET-MAD, with every mass set to 25 u, under restraints that keep the channel whole, its back bonds free of anions, the anions apart and the film unpolarised. Then r²SCAN relaxed it for up to about eight steps at one k-point, with the channel's inner planes held, and lined up the two sides by the potentials at their atoms. The insulator's edges are medians over 6 cells of the glass alone, which PET-MAD quenched and r²SCAN relaxed. They are from PBE0 with 1/ε∞ of exact exchange, in one snapshot of PET-MAD's zero-point and 300 K vibrations. The channel's edges are HSE06's at r²SCAN's lattice, with the valence edge raised as spin–orbit coupling raises r²SCAN's. The code is our DFT code, but for the channel's lattice and spin–orbit shift and the glass's ε∞, which are VASP's.", "check_against_measurements": {"summary": "This method failed its check, against internal photoemission from one group on 12 channels and photoemission from seven groups on silicon. Between channels, a change in the insulator's conduction edge over the channel's valence edge was 0.68 eV off (root mean square), where 0.5 was allowed and predicting no change gives 0.70. A change of insulator was 0.69 eV off for electrons, against 0.64, and 0.87 for holes, against 0.92. Without silica, both were about twice as far off as predicting no change. Against internal photoemission, the conduction edges of insulators other than silica lay 0.5 eV too low on silicon, on average, and 0.5 eV too high on germanium. Barriers for holes were 0.7 eV too high on average, and Al₂O₃'s and HfO₂'s on silicon 0.9 to 2.3 eV too high. Nine of the alloy channels weren't compared, SiGe among them. The channel's gap, which the barrier for electrons subtracts, is unchecked, as are the density, the permittivity and the bonds.", "properties": {}}, "caveats": ["The potential feels no long-range field, and it sets where the ions near the interface end up, and so the interface's dipole. Melting eight pairs again in r²SCAN moved their mean barriers by up to 0.7 eV, and the standard errors leave that out.", "A stack has a gap if r²SCAN gives it over 0.3 eV at its one k-point. The others are averaged in, and the mean is unsound if they are the majority.", "By our own rule, a cell is partly crystallised if its cations' strongest Bragg peak is over half a perfect crystal's. Glassy ones have 0.15 to 0.4 of it, and some lie between.", "The hybrid's gaps of these glasses can miss those of real films by about 2 eV either way. Silica's is 9.9 eV against a measured 8.9 (Afanas'ev and Stesmans, 2000)."], "against_photoemission": "This very pair wasn't compared. In the check's Al₂O₃ on GaAs, the insulator's conduction edge over the channel's valence edge is 0.12 eV below one group's measured value, and the barrier for holes is 1.19 eV above what follows from that group's gap of the insulator. This design may miss by another amount.", "this_stack": {"electron_barrier_ev": 2.168, "hole_barrier_ev": 3.236, "r2scan_gap_at_one_k_point_ev": 1.593}, "mean_of_all_stacks": {"electron_barrier_ev": 2.099, "hole_barrier_ev": 3.305, "percent_with_a_gap": 100.0}, "partly_crystallised": false, "strongest_bragg_peak_of_the_cations": 0.154, "mean_atom_of_the_channel_faces": {"bonds_to_insulator_anions": 2.0, "bonds_to_insulator_cations": 0.188, "bonds_along_the_face": 0.0, "share_with_under_four_bonds": 0.0}, "largest_force_left_ev_angstrom": 0.094, "quench_ps": 13.8, "structure_from_learned_potential": {"lattice_angstrom": [[11.336, 0.0, 0.0], [0.0, 11.336, 0.0], [0.0, 0.0, 32.002]], "sites_fractional": [["Ga", 0.0301, 0.0312, 0.4474], ["Ga", 0.2385, 0.2546, 0.4283], ["Ga", 0.9717, 0.4895, 0.4392], ["Ga", 0.3036, 0.7613, 0.4548], ["Ga", 0.5031, 0.9976, 0.4396], ["Ga", 0.757, 0.2645, 0.4321], ["Ga", 0.4712, 0.4669, 0.4365], ["Ga", 0.7369, 0.7646, 0.4509], ["As", 0.1121, 0.3879, 0.393], ["As", 0.3791, 0.1246, 0.3962], ["As", 0.133, 0.8687, 0.4103], ["As", 0.3759, 0.6266, 0.4], ["As", 0.6193, 0.3757, 0.3919], ["As", 0.8816, 0.1201, 0.398], ["As", 0.6319, 0.8784, 0.397], ["As", 0.8643, 0.6397, 0.4025], ["Ga", 0.9968, 0.2485, 0.3523], ["Ga", 0.2477, 0.9926, 0.357], ["Ga", 0.0025, 0.755, 0.3585], ["Ga", 0.2504, 0.5065, 0.3534], ["Ga", 0.4987, 0.2473, 0.351], ["Ga", 0.7539, 0.0011, 0.3533], ["Ga", 0.5035, 0.7519, 0.3546], ["Ga", 0.7518, 0.5075, 0.3541], ["As", 0.125, 0.125, 0.31], ["As", 0.375, 0.375, 0.31], ["As", 0.125, 0.625, 0.31], ["As", 0.375, 0.875, 0.31], ["As", 0.625, 0.125, 0.31], ["As", 0.875, 0.375, 0.31], ["As", 0.625, 0.625, 0.31], ["As", 0.875, 0.875, 0.31], ["Ga", 0.0, 0.0, 0.2657], ["Ga", 0.25, 0.25, 0.2657], ["Ga", 0.0, 0.5, 0.2657], ["Ga", 0.25, 0.75, 0.2657], ["Ga", 0.5, 0.0, 0.2657], ["Ga", 0.75, 0.25, 0.2657], ["Ga", 0.5, 0.5, 0.2657], ["Ga", 0.75, 0.75, 0.2657], ["As", 0.125, 0.375, 0.2214], ["As", 0.375, 0.125, 0.2214], ["As", 0.125, 0.875, 0.2214], ["As", 0.375, 0.625, 0.2214], ["As", 0.625, 0.375, 0.2214], ["As", 0.875, 0.125, 0.2214], ["As", 0.625, 0.875, 0.2214], ["As", 0.875, 0.625, 0.2214], ["Ga", 0.0, 0.25, 0.1771], ["Ga", 0.25, 0.0, 0.1771], ["Ga", 0.0, 0.75, 0.1771], ["Ga", 0.25, 0.5, 0.1771], ["Ga", 0.5, 0.25, 0.1771], ["Ga", 0.75, 0.0, 0.1771], ["Ga", 0.5, 0.75, 0.1771], ["Ga", 0.75, 0.5, 0.1771], ["As", 0.125, 0.125, 0.1328], ["As", 0.375, 0.375, 0.1328], ["As", 0.125, 0.625, 0.1328], ["As", 0.375, 0.875, 0.1328], ["As", 0.625, 0.125, 0.1328], ["As", 0.875, 0.375, 0.1328], ["As", 0.625, 0.625, 0.1328], ["As", 0.875, 0.875, 0.1328], ["Ga", 0.9951, 0.0082, 0.0878], ["Ga", 0.2538, 0.2546, 0.0863], ["Ga", 0.0026, 0.4976, 0.0843], ["Ga", 0.2469, 0.7542, 0.0907], ["Ga", 0.4959, 0.0055, 0.0884], ["Ga", 0.7482, 0.2573, 0.0884], ["Ga", 0.4959, 0.5012, 0.0879], ["Ga", 0.7508, 0.7533, 0.0861], ["As", 0.1432, 0.3883, 0.0361], ["As", 0.3678, 0.1215, 0.042], ["As", 0.1338, 0.8873, 0.0451], ["As", 0.3712, 0.6372, 0.0466], ["As", 0.6224, 0.3783, 0.0423], ["As", 0.8831, 0.1491, 0.0438], ["As", 0.6323, 0.8939, 0.0447], ["As", 0.8758, 0.6249, 0.0367], ["Ga", 0.0243, 0.2529, 0.9938], ["Ga", 0.2268, 0.0126, 0.9888], ["Ga", 0.0422, 0.7358, 0.0039], ["Ga", 0.2598, 0.5402, 0.9907], ["Ga", 0.5207, 0.2221, 0.0017], ["Ga", 0.7613, 0.0224, 0.0008], ["Ga", 0.4988, 0.7685, 0.0071], ["Ga", 0.7065, 0.5325, 0.9963], ["O", 0.1187, 0.1686, 0.5558], ["Al", 0.3001, 0.3609, 0.5072], ["O", 0.6267, 0.9616, 0.7402], ["O", 0.5949, 0.298, 0.6427], ["Al", 0.0679, 0.3651, 0.9011], ["O", 0.365, 0.5727, 0.8697], ["O", 0.1228, 0.8904, 0.9474], ["O", 0.5817, 0.005, 0.4908], ["O", 0.9315, 0.2865, 0.5326], ["Al", 0.7123, 0.2326, 0.615], ["O", 0.1809, 0.9584, 0.5326], ["O", 0.9685, 0.2895, 0.8672], ["O", 0.8196, 0.4746, 0.843], ["O", 0.1068, 0.6739, 0.6403], ["Al", 0.9336, 0.383, 0.8227], ["O", 0.8725, 0.9519, 0.969], ["O", 0.4013, 0.4399, 0.7804], ["Y", 0.3422, 0.1832, 0.9048], ["O", 0.8591, 0.3753, 0.4552], ["O", 0.4368, 0.9234, 0.5712], ["O", 0.9665, 0.0653, 0.5022], ["O", 0.4199, 0.7282, 0.8025], ["Y", 0.7517, 0.0583, 0.5175], ["Al", 0.5687, 0.2956, 0.6982], ["O", 0.0835, 0.0199, 0.7298], ["O", 0.691, 0.2468, 0.7276], ["O", 0.1319, 0.1606, 0.46], ["O", 0.9977, 0.8022, 0.7311], ["O", 0.9421, 0.0984, 0.5923], ["Al", 0.057, 0.7088, 0.7718], ["Al", 0.6146, 0.5778, 0.5227], ["O", 0.692, 0.2171, 0.4811], ["Y", 0.4823, 0.8391, 0.7328], ["O", 0.8178, 0.6383, 0.7151], ["O", 0.9419, 0.4508, 0.6748], ["O", 0.5213, 0.4396, 0.703], ["Al", 0.7151, 0.932, 0.7847], ["Y", 0.7786, 0.0752, 0.7091], ["Y", 0.3189, 0.0831, 0.5558], ["O", 0.9812, 0.3431, 0.9473], ["O", 0.3328, 0.4521, 0.6419], ["O", 0.7042, 0.5241, 0.6526], ["O", 0.9463, 0.1982, 0.7046], ["O", 0.9887, 0.8762, 0.5719], ["O", 0.4934, 0.2632, 0.9467], ["Y", 0.2935, 0.6314, 0.6596], ["O", 0.6925, 0.5013, 0.9394], ["Al", 0.0415, 0.0172, 0.5514], ["O", 0.4421, 0.2154, 0.7124], ["Y", 0.0681, 0.0556, 0.6569], ["Al", 0.4886, 0.3537, 0.8152], ["O", 0.1438, 0.3509, 0.5027], ["O", 0.3899, 0.2507, 0.5282], ["O", 0.6329, 0.7147, 0.5593], ["Al", 0.0429, 0.5839, 0.6017], ["Al", 0.3682, 0.6001, 0.5509], ["O", 0.5492, 0.7556, 0.8816], ["Al", 0.0025, 0.9327, 0.766], ["O", 0.5116, 0.659, 0.6594], ["O", 0.3419, 0.0348, 0.9505], ["Y", 0.2081, 0.473, 0.7629], ["O", 0.8497, 0.9633, 0.7606], ["O", 0.2183, 0.3411, 0.9033], ["Y", 0.05, 0.2045, 0.7669], ["Al", 0.1582, 0.7563, 0.9212], ["O", 0.6214, 0.685, 0.4801], ["Al", 0.0213, 0.3171, 0.6806], ["Al", 0.8306, 0.0061, 0.6148], ["O", 0.3326, 0.6062, 0.7259], ["Y", 0.5785, 0.3111, 0.5238], ["Y", 0.9166, 0.7608, 0.6726], ["O", 0.4289, 0.8953, 0.6671], ["O", 0.4299, 0.3448, 0.8663], ["O", 0.1077, 0.8459, 0.7951], ["Al", 0.4046, 0.1469, 0.7602], ["Y", 0.8178, 0.4006, 0.9061], ["O", 0.0507, 0.4332, 0.5829], ["O", 0.9835, 0.0269, 0.8937], ["O", 0.7318, 0.4701, 0.5308], ["O", 0.1496, 0.6567, 0.9659], ["O", 0.0332, 0.5029, 0.88], ["Al", 0.1079, 0.4888, 0.5323], ["O", 0.7031, 0.0449, 0.8232], ["Y", 0.5552, 0.8117, 0.6188], ["Y", 0.8332, 0.769, 0.5544], ["O", 0.8576, 0.2535, 0.7979], ["O", 0.9403, 0.6596, 0.8067], ["Y", 0.4153, 0.9109, 0.902], ["Al", 0.3344, 0.0025, 0.6454], ["O", 0.7464, 0.9316, 0.5774], ["Al", 0.5549, 0.0744, 0.836], ["Al", 0.613, 0.1801, 0.9255], ["Al", 0.9942, 0.2695, 0.5871], ["O", 0.4291, 0.7831, 0.9555], ["O", 0.5889, 0.643, 0.7389], ["O", 0.4915, 0.1906, 0.8035], ["O", 0.2029, 0.9475, 0.6213], ["Al", 0.3356, 0.4426, 0.8951], ["O", 0.677, 0.192, 0.5642], ["O", 0.8043, 0.8526, 0.4936], ["O", 0.0145, 0.0535, 0.8088], ["O", 0.5281, 0.0953, 0.8898], ["O", 0.3968, 0.8903, 0.462], ["O", 0.1495, 0.3408, 0.711], ["O", 0.5035, 0.522, 0.5618], ["Al", 0.0595, 0.2182, 0.5069], ["O", 0.842, 0.3284, 0.6127], ["O", 0.2712, 0.4911, 0.5348], ["O", 0.9792, 0.515, 0.4982], ["O", 0.0915, 0.11, 0.9721], ["O", 0.0477, 0.7499, 0.8834], ["O", 0.5999, 0.6511, 0.9888], ["O", 0.0678, 0.3798, 0.7957], ["O", 0.7133, 0.78, 0.6609], ["O", 0.3615, 0.1378, 0.6185], ["Al", 0.4678, 0.5371, 0.741], ["Al", 0.3069, 0.6825, 0.838], ["O", 0.6289, 0.4017, 0.7974], ["Al", 0.8616, 0.4105, 0.5099], ["O", 0.2485, 0.1696, 0.7665], ["O", 0.2508, 0.0811, 0.6841], ["O", 0.8906, 0.6105, 0.609], ["Al", 0.6683, 0.6456, 0.6875], ["O", 0.269, 0.7874, 0.8806], ["O", 0.171, 0.6284, 0.8137], ["O", 0.3473, 0.7116, 0.5107], ["Y", 0.1231, 0.9435, 0.855], ["Y", 0.1884, 0.8053, 0.5727], ["Y", 0.8661, 0.1243, 0.8535], ["O", 0.5312, 0.4726, 0.4882], ["O", 0.4904, 0.9379, 0.831], ["O", 0.3587, 0.501, 0.947], ["O", 0.0954, 0.6393, 0.5538], ["O", 0.2806, 0.0404, 0.8682], ["O", 0.341, 0.6879, 0.595], ["O", 0.7362, 0.2287, 0.8981], ["Y", 0.5126, 0.8371, 0.5166], ["Al", 0.923, 0.5264, 0.7233], ["O", 0.8404, 0.4471, 0.759], ["O", 0.6453, 0.1178, 0.9754], ["O", 0.6771, 0.7892, 0.8032], ["Al", 0.8365, 0.4762, 0.6327], ["Al", 0.0369, 0.63, 0.8499], ["Y", 0.2954, 0.274, 0.6643], ["Al", 0.0027, 0.9954, 0.946], ["Y", 0.7535, 0.6012, 0.793], ["Al", 0.7431, 0.3285, 0.7708], ["O", 0.3734, 0.9902, 0.751], ["O", 0.9033, 0.9518, 0.6605], ["O", 0.0621, 0.5816, 0.7372], ["O", 0.7375, 0.1024, 0.643], ["Al", 0.2334, 0.0385, 0.7362], ["O", 0.083, 0.249, 0.6362], ["Y", 0.5245, 0.4819, 0.6306], ["Al", 0.5393, 0.7932, 0.8298], ["Y", 0.5157, 0.6224, 0.9269], ["O", 0.343, 0.3651, 0.4539]]}, "structure_after_r2scan": {"lattice_angstrom": [[11.336, 0.0, 0.0], [0.0, 11.336, 0.0], [0.0, 0.0, 32.002]], "sites_fractional": [["Ga", 0.0291, 0.0185, 0.4466], ["Ga", 0.2345, 0.2453, 0.4294], ["Ga", 0.9705, 0.4786, 0.4415], ["Ga", 0.3077, 0.7465, 0.4577], ["Ga", 0.4977, 0.9889, 0.443], ["Ga", 0.7583, 0.2532, 0.4319], ["Ga", 0.4685, 0.4554, 0.4389], ["Ga", 0.7316, 0.7475, 0.4503], ["As", 0.1112, 0.3823, 0.3943], ["As", 0.378, 0.1176, 0.3976], ["As", 0.1352, 0.8596, 0.4101], ["As", 0.377, 0.6174, 0.4013], ["As", 0.6187, 0.3696, 0.3937], ["As", 0.8829, 0.1122, 0.3974], ["As", 0.6281, 0.873, 0.3986], ["As", 0.8663, 0.6313, 0.4034], ["Ga", 0.9951, 0.2462, 0.3524], ["Ga", 0.2457, 0.9889, 0.3571], ["Ga", 0.0016, 0.7521, 0.3586], ["Ga", 0.2478, 0.503, 0.354], ["Ga", 0.4963, 0.244, 0.352], ["Ga", 0.75, 0.9969, 0.3536], ["Ga", 0.5004, 0.7485, 0.3552], ["Ga", 0.7493, 0.5034, 0.3549], ["As", 0.125, 0.125, 0.31], ["As", 0.375, 0.375, 0.31], ["As", 0.125, 0.625, 0.31], ["As", 0.375, 0.875, 0.31], ["As", 0.625, 0.125, 0.31], ["As", 0.875, 0.375, 0.31], ["As", 0.625, 0.625, 0.31], ["As", 0.875, 0.875, 0.31], ["Ga", 0.0, 0.0, 0.2657], ["Ga", 0.25, 0.25, 0.2657], ["Ga", 0.0, 0.5, 0.2657], ["Ga", 0.25, 0.75, 0.2657], ["Ga", 0.5, 0.0, 0.2657], ["Ga", 0.75, 0.25, 0.2657], ["Ga", 0.5, 0.5, 0.2657], ["Ga", 0.75, 0.75, 0.2657], ["As", 0.125, 0.375, 0.2214], ["As", 0.375, 0.125, 0.2214], ["As", 0.125, 0.875, 0.2214], ["As", 0.375, 0.625, 0.2214], ["As", 0.625, 0.375, 0.2214], ["As", 0.875, 0.125, 0.2214], ["As", 0.625, 0.875, 0.2214], ["As", 0.875, 0.625, 0.2214], ["Ga", 0.0, 0.25, 0.1771], ["Ga", 0.25, 0.0, 0.1771], ["Ga", 0.0, 0.75, 0.1771], ["Ga", 0.25, 0.5, 0.1771], ["Ga", 0.5, 0.25, 0.1771], ["Ga", 0.75, 0.0, 0.1771], ["Ga", 0.5, 0.75, 0.1771], ["Ga", 0.75, 0.5, 0.1771], ["As", 0.125, 0.125, 0.1328], ["As", 0.375, 0.375, 0.1328], ["As", 0.125, 0.625, 0.1328], ["As", 0.375, 0.875, 0.1328], ["As", 0.625, 0.125, 0.1328], ["As", 0.875, 0.375, 0.1328], ["As", 0.625, 0.625, 0.1328], ["As", 0.875, 0.875, 0.1328], ["Ga", 0.9977, 0.003, 0.0885], ["Ga", 0.2494, 0.2562, 0.0876], ["Ga", 0.0013, 0.4978, 0.0837], ["Ga", 0.2507, 0.7491, 0.0912], ["Ga", 0.4979, 0.0019, 0.0891], ["Ga", 0.7487, 0.2554, 0.0889], ["Ga", 0.4987, 0.4977, 0.0883], ["Ga", 0.7533, 0.7496, 0.0858], ["As", 0.1354, 0.3765, 0.0369], ["As", 0.3706, 0.1261, 0.0452], ["As", 0.1359, 0.8799, 0.0474], ["As", 0.3678, 0.624, 0.0473], ["As", 0.6238, 0.3744, 0.0426], ["As", 0.8793, 0.1385, 0.0458], ["As", 0.6273, 0.8854, 0.0452], ["As", 0.8803, 0.6266, 0.0357], ["Ga", 0.0184, 0.2318, 0.9955], ["Ga", 0.2351, 0.0169, 0.9982], ["Ga", 0.0469, 0.739, 0.0005], ["Ga", 0.2551, 0.5207, 0.9922], ["Ga", 0.5188, 0.2216, 0.002], ["Ga", 0.7525, 0.0167, 0.003], ["Ga", 0.4974, 0.7528, 0.0085], ["Ga", 0.7128, 0.5267, 0.9968], ["O", 0.1142, 0.1473, 0.557], ["Al", 0.3013, 0.3446, 0.5093], ["O", 0.6159, 0.9326, 0.743], ["O", 0.5856, 0.2615, 0.6447], ["Al", 0.0599, 0.3389, 0.9019], ["O", 0.3561, 0.5423, 0.8727], ["O", 0.0799, 0.8407, 0.9528], ["O", 0.5708, 0.9995, 0.4953], ["O", 0.9284, 0.2634, 0.5329], ["Al", 0.7056, 0.2032, 0.6162], ["O", 0.1852, 0.9383, 0.5365], ["O", 0.9582, 0.2653, 0.868], ["O", 0.8107, 0.4467, 0.8441], ["O", 0.0971, 0.6389, 0.6446], ["Al", 0.9168, 0.35, 0.821], ["O", 0.8566, 0.9527, 0.9679], ["O", 0.3911, 0.4037, 0.7825], ["Y", 0.3307, 0.1529, 0.9052], ["O", 0.8584, 0.3638, 0.4557], ["O", 0.4373, 0.8936, 0.5733], ["O", 0.9683, 0.0439, 0.502], ["O", 0.4073, 0.6982, 0.8052], ["Y", 0.7534, 0.04, 0.5179], ["Al", 0.5587, 0.2577, 0.7], ["O", 0.074, 0.9848, 0.7315], ["O", 0.6831, 0.211, 0.7285], ["O", 0.1295, 0.147, 0.4601], ["O", 0.9862, 0.767, 0.7322], ["O", 0.9394, 0.0706, 0.5929], ["Al", 0.0487, 0.6753, 0.7726], ["Al", 0.6126, 0.5566, 0.5249], ["O", 0.6972, 0.1981, 0.4805], ["Y", 0.4767, 0.8043, 0.7345], ["O", 0.8062, 0.5989, 0.719], ["O", 0.9317, 0.4143, 0.6783], ["O", 0.5105, 0.4011, 0.705], ["Al", 0.706, 0.9006, 0.7869], ["Y", 0.7682, 0.0389, 0.7096], ["Y", 0.3297, 0.0571, 0.5557], ["O", 0.9741, 0.3145, 0.9484], ["O", 0.3231, 0.4168, 0.6438], ["O", 0.6945, 0.4877, 0.6554], ["O", 0.9378, 0.1614, 0.7065], ["O", 0.9874, 0.8515, 0.569], ["O", 0.4809, 0.2442, 0.9467], ["Y", 0.2826, 0.596, 0.6622], ["O", 0.6897, 0.4827, 0.9414], ["Al", 0.0418, 0.9955, 0.5517], ["O", 0.4338, 0.1767, 0.715], ["Y", 0.0592, 0.0216, 0.6594], ["Al", 0.48, 0.3185, 0.8167], ["O", 0.1445, 0.3315, 0.5049], ["O", 0.3896, 0.2323, 0.5297], ["O", 0.6329, 0.6922, 0.5601], ["Al", 0.0347, 0.5542, 0.6048], ["Al", 0.3684, 0.5811, 0.5533], ["O", 0.537, 0.7259, 0.8835], ["Al", 0.9915, 0.8976, 0.7669], ["O", 0.4995, 0.6188, 0.663], ["O", 0.3281, 0.0079, 0.9528], ["Y", 0.1985, 0.4373, 0.7657], ["O", 0.8389, 0.9272, 0.7612], ["O", 0.2106, 0.3134, 0.9049], ["Y", 0.042, 0.1684, 0.7689], ["Al", 0.1386, 0.7221, 0.9211], ["O", 0.6235, 0.6621, 0.4809], ["Al", 0.0124, 0.2812, 0.6829], ["Al", 0.8271, 0.9785, 0.6146], ["O", 0.3219, 0.5678, 0.728], ["Y", 0.5792, 0.2869, 0.5224], ["Y", 0.9012, 0.7252, 0.6746], ["O", 0.4188, 0.8594, 0.6694], ["O", 0.4219, 0.3131, 0.8678], ["O", 0.1005, 0.8125, 0.795], ["Al", 0.3969, 0.1076, 0.7627], ["Y", 0.812, 0.3774, 0.9073], ["O", 0.0468, 0.4049, 0.5849], ["O", 0.9901, 0.0066, 0.8959], ["O", 0.7288, 0.4469, 0.5311], ["O", 0.1471, 0.6317, 0.9676], ["O", 0.0236, 0.4807, 0.8855], ["Al", 0.1066, 0.4662, 0.5352], ["O", 0.6973, 0.01, 0.827], ["Y", 0.5372, 0.7696, 0.6212], ["Y", 0.8298, 0.7489, 0.5526], ["O", 0.8445, 0.2157, 0.8], ["O", 0.9306, 0.6271, 0.8071], ["Y", 0.4042, 0.8814, 0.9042], ["Al", 0.323, 0.9665, 0.6481], ["O", 0.7463, 0.9092, 0.5757], ["Al", 0.5491, 0.0421, 0.8391], ["Al", 0.6018, 0.16, 0.9264], ["Al", 0.9919, 0.2411, 0.5884], ["O", 0.4237, 0.7592, 0.9576], ["O", 0.5782, 0.6036, 0.7421], ["O", 0.4839, 0.155, 0.8059], ["O", 0.1906, 0.9055, 0.6272], ["Al", 0.3322, 0.4121, 0.8984], ["O", 0.6718, 0.1698, 0.5647], ["O", 0.7905, 0.8398, 0.4938], ["O", 0.001, 0.0177, 0.8103], ["O", 0.5197, 0.0661, 0.8928], ["O", 0.3961, 0.8775, 0.4657], ["O", 0.1401, 0.3036, 0.7139], ["O", 0.5028, 0.505, 0.5657], ["Al", 0.0594, 0.1991, 0.5081], ["O", 0.8359, 0.2979, 0.6142], ["O", 0.2697, 0.4736, 0.5374], ["O", 0.9781, 0.4962, 0.5008], ["O", 0.0891, 0.0861, 0.9762], ["O", 0.033, 0.7234, 0.8817], ["O", 0.6039, 0.6421, 0.9899], ["O", 0.0569, 0.3445, 0.7976], ["O", 0.6959, 0.7448, 0.6659], ["O", 0.3481, 0.1006, 0.6203], ["Al", 0.4568, 0.4986, 0.7428], ["Al", 0.2965, 0.6502, 0.8408], ["O", 0.6197, 0.3659, 0.7984], ["Al", 0.8604, 0.3896, 0.5111], ["O", 0.2405, 0.1308, 0.7697], ["O", 0.2421, 0.0473, 0.6869], ["O", 0.8826, 0.5783, 0.6132], ["Al", 0.655, 0.6069, 0.6904], ["O", 0.2552, 0.7563, 0.8837], ["O", 0.1611, 0.5944, 0.8164], ["O", 0.3518, 0.6935, 0.5131], ["Y", 0.1143, 0.9116, 0.8547], ["Y", 0.1839, 0.7805, 0.5748], ["Y", 0.859, 0.0954, 0.8573], ["O", 0.5212, 0.4552, 0.4919], ["O", 0.4815, 0.9079, 0.8338], ["O", 0.3557, 0.4731, 0.9502], ["O", 0.0904, 0.6135, 0.5581], ["O", 0.271, 0.0072, 0.8704], ["O", 0.3386, 0.6644, 0.5985], ["O", 0.7265, 0.2049, 0.899], ["Y", 0.5213, 0.82, 0.5182], ["Al", 0.9158, 0.4901, 0.7264], ["O", 0.8379, 0.4082, 0.7635], ["O", 0.6383, 0.1141, 0.9784], ["O", 0.6646, 0.7572, 0.8044], ["Al", 0.8284, 0.4431, 0.6358], ["Al", 0.0248, 0.598, 0.8507], ["Y", 0.2851, 0.2391, 0.6668], ["Al", 0.9962, 0.9755, 0.9487], ["Y", 0.7429, 0.5701, 0.7933], ["Al", 0.7327, 0.2914, 0.772], ["O", 0.3635, 0.9514, 0.7531], ["O", 0.8946, 0.9153, 0.6597], ["O", 0.0544, 0.5464, 0.7394], ["O", 0.7343, 0.0727, 0.6433], ["Al", 0.2241, 0.0012, 0.7387], ["O", 0.0762, 0.2169, 0.6384], ["Y", 0.5139, 0.4441, 0.6327], ["Al", 0.5277, 0.7626, 0.8317], ["Y", 0.5107, 0.5974, 0.9301], ["O", 0.3402, 0.3527, 0.4555]]}, "definitions": "The barrier for holes is the channel's valence edge less the insulator's, and that for electrons is the insulator's conduction edge less the channel's. By our own rule, the glass's valence edge passes over one filled level for every 20 anions, which in oxides usually puts it 0.2 to 0.7 eV under the highest, and with nitrogen can put it further. Its conduction edge passes over up to as many empty levels that are spread over fewer than ten atoms.", "run_times": ["r²SCAN and HSE06 on the channel's crystal in our DFT code (8 atoms): 46 s on 16 vCPUs (Intel Xeon).", "melt, quench and vibrations of the glass with PET-MAD, 6 runs (110 atoms): 780 to 2,327 s each on 4 vCPUs (AMD EPYC, Intel Xeon).", "r²SCAN relaxation of the glass in our DFT code, 6 runs (110 atoms): 88 to 298 s each on 16 vCPUs (AMD EPYC, Intel Xeon).", "levels of the glass in our DFT code, once with HSE06 and twice with dielectric-dependent PBE0, 6 runs (110 atoms): 151 to 569 s each on 16 vCPUs (AMD EPYC).", "melt and quench of the insulator on the channel with PET-MAD, 10 runs (245 atoms): 569 to 1,278 s each on 16 vCPUs (AMD EPYC, Intel Xeon).", "r²SCAN relaxation of the stack in our DFT code, 10 runs (245 atoms): 190 to 806 s each on 16 vCPUs (AMD EPYC, Intel Xeon)."]}